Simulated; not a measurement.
{"formula": "SrCa2LaIr", "space_group": "P4/mmm", "property": "surface energy and work function", "of": {"face": "(0 0 1)", "terminations": ["SrLa, with Ca2Ir at 2.76 Å beneath it as cut", "Ca2Ir, with SrLa at 2.76 Å beneath it as cut"]}, "method": {"name": "r²SCAN on a slab", "program": "dft", "known_error": "In our r²SCAN tests, work functions were 0.2 eV too low on average and up to 0.7 (37 faces of 16 crystals), and five elements' mean surface energies within 21% of measurement; compounds' are untested."}, "notes": ["The surface stress is rough: in our test on one face of a metal, it went from 0.8 to 1.9 N/m with the mesh and the thickness.", "The cut breaks 11.9 Sr–Ca (4.00 Å) and 3.0 La–Ir (2.76 Å) bonds per nm², for the two new faces together.", "The slab's two sides differ, so its energy and stress are their means, and any pair of numbers is in the order of the terminations.", "The slab is bare and stoichiometric. A learned potential (PET-OMat) chose its cut and starting positions, from which r²SCAN relaxed it, with its middle held. A reconstruction may have been missed, and no other thickness was tried.", "The values leave out spin–orbit coupling."], "values": {"mean_surface_energy_J_per_m2": 0.58, "work_function_eV": [2.67, 2.86], "mean_tensile_surface_stress_averaged_over_directions_N_per_m": 0.8, "outer_atoms_move_out_from_slab_middle_A": [{"Sr": 0.3, "La": -0.14}, {"Ca": 0.17, "Ir": -0.23}]}, "structure": {"cell": {"a": 5.791, "c": 5.519}, "sites": [["Sr", "1a", 0, 0, 0], ["Ca", "2e", 0, 0.5, 0.5], ["La", "1c", 0.5, 0.5, 0], ["Ir", "1d", 0.5, 0.5, 0.5]], "relaxed_in": "r²SCAN", "starting_structure": "a calculated one from the Alexandria database", "slab": {"atoms": 15, "thickness_A": 16.6, "surface_cell": {"a": 5.79, "b": 5.79, "gamma": 90.0}}}, "ground_state": {"method": "r²SCAN", "program": "dft", "energy_above_hull_meV_per_atom": 28, "magnetic_order": "none"}, "run_times": {"this_property": ["The learned potential PET-OMat, first guess at the structure, which DFT may not use (5 atoms): 11 s on 4 vCPUs (AMD EPYC).", "The learned potential PET-OMat, screening and relaxations of candidate slabs, 4 runs (at most 112 atoms): from 25 s (1 face) to 5.6 min (12 faces) on 16 vCPUs, summing to 7.2 min.", "r²SCAN relaxation in a fixed cell, 5 runs (cell with vacuum): from 19 s (15 atoms, 49 k-points, 4 steps) to 2.2 min (30 atoms, 28 k-points, 6 steps) on 16 vCPUs, summing to 5.7 min.", "r²SCAN single point, 7 runs: from 21 s (15 atoms, 100 k-points, cell with vacuum) to 2.2 min (30 atoms, 50 k-points, cell with vacuum) on 16 vCPUs, summing to 6.3 min.", "r²SCAN single point, 3 runs (5 atoms): from 31 s (1,200 k-points) to 67 s (1,120 k-points) on 4 vCPUs (Intel Xeon), summing to 2.5 min.", "Together these used 5.3 vCPU-hours.", "These runs were for 5 cuts of its faces together."]}}